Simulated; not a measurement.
{"formula": "Ti2Mn2C3", "space_group": "C2/m", "property": "altermagnetism and spin splitting", "method": {"name": "r²SCAN", "program": "dft", "known_error": "Its classing of a given order agreed with a second analysis for all 137 antiferromagnets in our tests, so it is as sure as the calculated order and structure."}, "notes": ["These values belong to the calculated collinear order, which may well not be the real one, and another order would have others.", "In the calculated order, spins are opposed in half of the Mn–Mn pairs at 2.81 Å and in all at 3.00 Å. The real crystal's pattern can be another.", "The remaining notes are on the crystal's structure and ground state.", "r²SCAN can give a metal moments that are too large, or that the real one lacks, and can choose the wrong order."], "caution": "The crystal's structure or ground state is in some doubt; see the notes after the results.", "values": {"is_altermagnet": false, "largest_spin_moment_within_a_sphere_μB": 2.49}, "structure": {"cell": {"a": 10.034, "b": 3.005, "c": 5.054, "beta": 103.86}, "sites": [["Ti", "4i", 0.3787, 0, 0.1326], ["Mn", "4i", 0.1377, 0, 0.3551], ["C", "2a", 0, 0, 0], ["C", "4i", 0.2476, 0, 0.7423]], "relaxed_in": "r²SCAN", "starting_structure": "a calculated one from the Alexandria database"}, "ground_state": {"method": "r²SCAN", "program": "dft", "energy_above_hull_meV_per_atom": 54, "magnetic_order": "antiferromagnetic"}, "notes_on_the_results": {"notes": ["It isn't an altermagnet, since a translation takes one spin's atoms to the other's, which makes the two spins' bands the same at every k-point. None of the orders that were searched is one.", "The remaining notes are on the crystal's structure and ground state.", "In its magnetic order, a distortion strains the crystal by up to 0.6% and shifts atoms by up to 0.04 Å, which is averaged out in the structure that is given."]}}